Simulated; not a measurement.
{"formula": "Y3RuGa", "space_group": "Fmmm", "property": "optical response and colour of a metal", "method": {"name": "r²SCAN", "program": "dft", "known_error": "In our tests on 21 metals, its reflectance near 633 nm missed the measured one by 4 percentage points in the median, but by 19 to 28 in copper, TiN and AuAl₂, and in an earlier test by 38 in VN."}, "notes": ["The spectrum is that of independent particles, without local fields or spin–orbit coupling. The free electrons' damping isn't calculated, but taken as 0.1 eV. The transitions between bands are smeared by 0.1 eV, and their lifetimes, which would smooth peaks and dips, are left out.", "A reflectance is a flat surface's at normal incidence, and the colour is that of its mirror reflection in daylight. They and ε are means over polarisations. The film is free-standing and has that mean ε, and the sunlight is AM1.5G. The sphere is far smaller than the wavelength, and a value for a range is a mean over photon energy.", "The lowest plasmon is taken as the first energy at which ε₁ rises through zero with an ε₂ under 2, or under 5 if that zero is sharp. The strongest peak of energy loss can lie far higher. Over 8 eV ε₁ often grazes zero, so the plasmon can be many eV wide, and another zero could have counted. Its energy hasn't been tested against measurement."], "values": {"unscreened_plasma_energy_of_free_electrons_eV": 2.92, "least_unscreened_plasma_energy_over_polarisations_eV": 2.8, "polarisation_of_plasmon_and_onset": "none, as they are those of the mean ε", "lowest_plasmon_eV": 12.86, "interband_onset_eV": null, "reflectance_percent": {"450 nm": 50, "550 nm": 52, "633 nm": 53, "650 nm": 53}, "permittivity_at_633_nm": {"ε1": 0.6, "ε2": 20}, "interband_ε2": {"0.5 eV": 59, "0.75 eV": 46, "1 eV": 36, "1.25 eV": 29, "1.5 eV": 22, "2 eV": 19, "3 eV": 16, "5 eV": 8.1}, "colour_CIELAB": {"L*": 77, "a*": 0, "b*": 2, "C*": 2}, "sunlight_absorbed_by_an_opaque_piece_percent": 44, "daylight_through_a_10_nm_film_percent": 24, "width_of_hyperbolic_range_eV": 0.0, "absorption_of_a_small_sphere_in_water_um2_per_um3": {"400 to 700 nm": 15, "700 to 1350 nm": 5.6}, "mean_interband_ε2_from_800_to_2500_nm": 37}, "structure": {"cell": {"a": 6.437, "b": 9.391, "c": 15.757}, "sites": [["Y", "8i", 0, 0, 0.1957], ["Y", "16m", 0, 0.186, 0.3944], ["Ru", "8f", 0.25, 0.25, 0.25], ["Ga", "8g", 0.1912, 0, 0]], "relaxed_in": "r²SCAN", "starting_structure": "a calculated one from the Alexandria database"}, "ground_state": {"method": "r²SCAN", "program": "dft", "energy_above_hull_meV_per_atom": 46, "magnetic_order": "none"}, "notes_on_the_results": {"notes": ["The free electrons' plasma energy is 2.92 eV (2.8 along a, 3.0 along b and 3.0 along c). The mean ε₁ first rises through zero at 0.69 eV, but with an ε₂ of 50 that is too damped to count as a plasmon. The lowest zero that is sharp, or has little loss, is the plasmon at 12.86 eV.", "The mean ε₂ of the transitions between bands is already over 1 at 0.3 eV, the lowest energy that is looked at, so no onset is given. A clear window, in which it stays under 1 just above the plasmon, is looked for only where the plasmon lies under 5 eV.", "At 633 nm, by axis, ε is −0.94 + 24i along a, 0.47 + 17i along b and 2.3 + 19i along c. Depending on the polarisation, it reflects 57% along a, 50% along b and 51% along c, a contrast of 7 points.", "The absorption of a small sphere of it in water has no strong, clear peak between 0.5 and 5 eV, but rises to 65 μm² per μm³ by 5 eV. The sphere's plasmon needs ε₁ near −3.5 and a small ε₂.", "From 1.49 eV to 3.25 eV, ε₁ is negative for one polarisation and positive for another, and that is the widest of several such stretches. But to count as hyperbolic it has to be larger in size than ε₂ in both, and no such range is 0.05 eV wide. Within that stretch it comes nearest at 2.80 eV, where ε is −5.2 + 15i along a, 1.2 + 14i along b and 5.9 + 18i along c."]}, "run_times": {"this_property": ["r²SCAN single point with independent-particle optics (10 atoms, 240 k-points, 120-point k-mesh for the optics, 171 bands, k·p interpolation between the k-points): 2.0 min on 4 vCPUs (AMD EPYC)."]}}